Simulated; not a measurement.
{"formula": "Pu7SbBr12", "space_group": "R-3", "property": "relaxed structure and formation energy", "method": {"name": "r²SCAN+U (U = 1 eV on Pu)", "program": "dft", "known_error": "On 18 oxides and halides of Np and Pu in our tests, each left out of the fit of its elements' energies, it missed measured formation enthalpies by 0.04 eV per atom on average, but, partly against estimated enthalpies, it put some halides 0.05 to 0.27 too low."}, "notes": ["A learned potential took the relaxation's first steps, and DFT finished it. No distortion of lower symmetry was looked for, except any that an order of spins or orbitals brings, so the crystal may be unstable against one.", "The values with spin–orbit coupling rest on a further run, with no atom moved and the spins started along c. All the others leave it out.", "The hull is built from a list of measured and predicted phases of these elements, in the same method. Most of those were relaxed by a learned potential and then loosely by DFT, which in a few left the potential's cell as it was.", "The energies of the metals with a U, and of O₂, F₂ and Cl₂, each have a shift that is fitted to measured formation enthalpies.", "The density takes Pu's mass number as 244.", "A label such as Pu1 counts that element's sites, in the structure's order.", "Our list of phases has no other structure of this formula, so none was compared.", "The moments on plutonium are the spins alone, without the orbital moment, which opposes the spin and is usually as large or larger. The real moments on plutonium, and their order, may be quite different, and in many such metals they vanish. With five 5f electrons plutonium's real moment is about 1 μB at most, and with six it is zero, so a larger spin here doesn't mean a larger real moment.", "Plutonium has no stable isotope, so this crystal is radioactive.", "The formation energy isn't corrected for spin–orbit coupling.", "r²SCAN+U can choose the wrong magnetic order, or give one to a crystal that really has none."], "caution": "Some of these results are doubtful; see the notes after them.", "structure": {"cell": {"a": 15.776, "c": 10.723}, "sites": [["Pu", "3a", 0, 0, 0], ["Pu", "18f", 0.0418, 0.1793, 0.3315], ["Sb", "3b", 0, 0, 0.5], ["Br", "18f", 0.0292, 0.5831, 0.1587], ["Br", "18f", 0.0405, 0.1693, 0.8313]], "relaxed_in": "r²SCAN+U (U = 1 eV on Pu)", "before_relaxation": {"source": "a calculated one from the Alexandria database", "left_out_as_compressed": true, "compared_with": "the relaxed cell, which is over 3% larger"}}, "values": {"formation_energy_eV_per_atom": -1.789, "energy_above_hull_meV_per_atom": 0, "band_gap_eV": 0.0, "states_at_fermi_level_per_eV_per_atom": 0.32, "unenhanced_sommerfeld_coefficient_mJ_per_K2_per_mol_of_atoms": 0.75, "density_g_per_cm3": 6.01, "volume_Å3_per_atom": 38.52, "magnetic_order": "ferromagnetic", "kind_of_order_is_decided_in_this_method": true, "net_moment_μB_per_formula_unit": 41.0, "band_gap_with_spin_orbit_eV": 0.0, "states_at_fermi_level_with_spin_orbit_per_eV_per_atom": 0.77, "dimensions_of_bonding": 3, "is_polar": false, "nearest_neighbours_Å": {"Pu–Br": 3.02, "Pu–Sb": 3.14}, "neighbours": {"Pu1": "6 Br at 3.02 Å [PuBr₆ octahedron]", "Pu2": "5 Br (3 at 3.03, 1 at 3.04 and 1 at 3.05 Å) and 1 Sb at 3.14 Å", "Sb": "6 Pu at 3.14 Å [octahedron]", "Br1": "3 Pu (2 at 3.03 and 1 at 3.04 Å)", "Br2": "3 Pu (1 at 3.02, 1 at 3.03 and 1 at 3.05 Å)"}, "lowest_mixture_of_other_formulas": [{"formula": "PuBr2", "space_group": "P-3m1", "share_of_atoms": 0.9, "formation_energy_eV_per_atom": -1.874, "structure_is_from": "Alexandria"}, {"formula": "Pu", "share_of_atoms": 0.05}, {"formula": "Sb", "share_of_atoms": 0.05}], "energy_above_that_mixture_meV_per_atom": -103}, "notes_on_the_results": {"notes": ["The states at the Fermi level are averaged over about 0.1 eV. Its bands overlap so little that this average may be what gives it most of them, so they and the Sommerfeld coefficient are only rough.", "Through its 6 Br, Pu1 shares edges with 6 Pu. Through its 5 Br, Pu2 shares edges with 2 Pu, and corners with 6 Pu (Pu–Br–Pu 94 to 171°). That count leaves out Sb.", "The formation energy is relative to Pu's fitted energy, rhombohedral Sb and solid Br₂.", "The lowest calculated mixture of competing phases rests on the fitted energy of Pu, with which that metal's compounds can be off by 1 eV for each of its atoms. Alloys and other metal-rich compounds of Pu are left out in r²SCAN+U, and one of them might lower the mixture.", "Occupations of the f shells' natural orbitals, out of 1 for each spin, with U = 1 eV on Pu: Pu1, majority 1.00, 0.99 × 2, 0.96 × 3, 0.03 and minority 0.02, 0.01 × 4, 0.00 × 2; Pu2, majority 0.99 × 4, 0.98, 0.80, 0.03 and minority 0.02, 0.01 × 5, 0.00. These 5f orbitals are found without spin–orbit coupling, which would mix them, so the real states are combinations of them.", "The electrons with a U may settle in several states, and this is the lowest that a search found in this cell.", "Any gap is under 0.05 eV, as the valence and conduction bands touch or nearly do.", "Spin–orbit coupling's change in the states at the Fermi level is so large that it may come from a sharp peak in the density of states, and is then unreliable.", "The crystal comes out as a metal with its U, which suits insulators: a U favours moments, and an order of charges or orbitals that would open a gap can be missed."]}, "run_times": {"relaxation_and_ground_state": ["The learned potential PET-OMat, first guess at the structure, which DFT may not use (20 atoms): 5 s on 4 vCPUs (AMD EPYC).", "r²SCAN+U single point, 12 runs (spin-polarised): from 50 s (20 atoms, 54 k-points, light settings) to 14 min (40 atoms, 3×3×3 k-mesh, light settings) on 16 vCPUs, summing to 70 min.", "r²SCAN+U single point (80 atoms, 16 k-points, spin-polarised, light settings): 20 min on 32 vCPUs (Intel Xeon).", "r²SCAN+U single point, 2 runs (20 atoms, 2×2×2 k-mesh, spin-polarised, light settings): 2.0 to 3.8 min each on 4 vCPUs (Intel Xeon).", "r²SCAN+U search for the lowest filling of the orbitals, 2 runs (20 atoms, 4 k-points, spin-polarised, light settings): 3.4 to 3.9 min each on 4 vCPUs (Intel Xeon).", "r²SCAN+U relaxation, 4 runs (20 atoms, spin-polarised): from 3.2 min (5×5×5 k-mesh, 2 steps) to 14 min (4×4×4 k-mesh, 6 steps) on 16 vCPUs, summing to 34 min.", "r²SCAN+U single point with band energies, 3 runs (20 atoms, 5×5×5 k-mesh, spin-polarised): from 1.7 min (bands at 38 k-points) to 6.3 min (bands at 87 k-points) on 16 vCPUs, summing to 10 min.", "r²SCAN+U single point with density of states (20 atoms, 3×3×3 k-mesh, 6×6×6 k-mesh for the density of states, spin-polarised): 84 s on 16 vCPUs (Intel Xeon).", "r²SCAN+U+SOC single point with density of states (20 atoms, 3×3×3 k-mesh, 6×6×6 k-mesh for the density of states): 65 min on 16 vCPUs (Intel Xeon).", "Together these used 60 vCPU-hours."]}}